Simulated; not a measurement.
{"formula": "BaPd2Al2", "space_group": "I4/mmm", "property": "Bader charges", "method": {"name": "r²SCAN, with Bader's analysis of the density", "program": "our DFT code", "known_error": "In our tests on over 100 crystals, our DFT code's and VASP's mean charges of an element differed by 0.01 e in the median, and by about 0.3 e at most, in perchlorates, where our DFT code's match a calculation with all the electrons."}, "notes": ["A Bader charge is not an oxidation state: in a salt it's usually smaller, and in an alloy it also counts how the atoms share the space.", "Our own script averages the atoms' charges, and gives any maximum of the density on a bond between two like atoms of a non-metal or metalloid to those atoms.", "Electrons between the atoms, as in an electride, count as an atom's unless the density has a maximum there."], "values": {"mean_charges_e": {"Ba": 1.24, "Pd": -2.18, "Al": 1.56}, "mean_basin_volumes_Å3": {"Ba": 26.2, "Pd": 31.9, "Al": 9.8}}, "structure": {"cell": {"a": 4.24, "c": 12.21}, "sites": [["Ba", "2a", 0, 0, 0], ["Pd", "4e", 0, 0, 0.3631], ["Al", "4d", 0, 0.5, 0.25]], "relaxed_in": "r²SCAN", "starting_structure": "a calculated one from the Alexandria database"}, "ground_state": {"method": "r²SCAN", "program": "our DFT code", "energy_above_hull_meV_per_atom": 64, "magnetic_order": "none"}, "run_times": {"this_property": ["Our DFT code, r²SCAN single point with Bader charges (5 atoms, 800 k-points): 16 s on 4 vCPUs (AMD EPYC)."]}}